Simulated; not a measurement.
{"formula": "Na2CaTeS4", "space_group": "Imma", "property": "band gap", "method": {"name": "HSE06, without phonons or spin–orbit coupling, but for the values that name the coupling", "program": "dft", "known_error": "In our tests on 150 semiconductors to which it gave 1 to 4 eV, HSE06 missed the measured gap by 0.3 eV on average, and was up to about 1 eV too narrow in ionic ones."}, "notes": ["The change that spin–orbit coupling makes to the gap is from HSE06 made self-consistent with it.", "In our tests on 16 gaps under 4 eV, HSE06 with the coupling was 0.2 eV narrower than measured on average, and it can be 1 eV narrower in an ionic crystal.", "Coordinates of k are in the reciprocal axes of the conventional cell."], "values": {"band_gap_eV": 1.14, "gap_type": "indirect", "valence_top_at": "zone-boundary point k = (0, 0, 1)", "conduction_bottom_at": "zone-boundary point k = (0, 0.5, 0.5)", "least_direct_gap_eV": 1.72, "least_direct_gap_at": "zone-boundary point k = (0, 0, 1)", "band_gap_with_spin_orbit_eV": 1.08, "least_direct_gap_with_spin_orbit_eV": 1.64}, "structure": {"cell": {"a": 7.877, "b": 8.118, "c": 11.294}, "sites": [["Na", "4a", 0, 0, 0], ["Na", "4c", 0.25, 0.25, 0.25], ["Ca", "4b", 0, 0, 0.5], ["Te", "4d", 0.25, 0.25, 0.75], ["S", "8h", 0, 0.02, 0.7497], ["S", "8i", 0.2456, 0.25, 0.5141]], "relaxed_in": "r²SCAN", "starting_structure": "a calculated one from the Alexandria database"}, "ground_state": {"method": "r²SCAN", "program": "dft", "energy_above_hull_meV_per_atom": 82, "band_gap_eV": 0.86, "band_gap_with_spin_orbit_eV": 0.82, "magnetic_order": "none"}, "run_times": {"this_property": ["HSE06 single point with band energies, 2 runs (16 atoms): 18 s (16 k-points, bands at 1 k-point) and 60 s (48 k-points, bands at 4 k-points) on 16 vCPUs (Intel Xeon).", "HSE06+SOC single point with band energies (16 atoms, 16 k-points, bands at 1 k-point): 29 s on 32 vCPUs (AMD EPYC).", "Together these used 36 vCPU-minutes."]}}